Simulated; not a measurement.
{"material": "amorphous Hf₀.₇Ta₀.₃O₁.₈₄N₀.₂ on GaN", "family": "amorphous insulators on GaN and silicon carbide", "design": {"channel": "GaN", "host": "Hf", "guest": "Ta", "share": 0.3, "nitrogen": 0.1}, "what": "one periodic stack of amorphous Hf₀.₇Ta₀.₃O₁.₈₄N₀.₂ and GaN(0001), with two interfaces", "formula": "Ga120Hf24Ta10H18N128O70", "method": "Quenched from the melt with the learned potential PET-MAD, and partly relaxed in r²SCAN with the channel's inner planes held. The barriers use this stack's line-up, HSE06 edges for the channel, and dielectric-dependent PBE0 edges for the vibrating glass. The channel is two mirrored halves, whose backs are capped with hydrogen and face each other across a gap.", "check_against_measurements": {"summary": "Barriers for holes were compared with 18 photoemission values from three groups, mostly of simple oxides on GaN. A change of insulator within one group's values was 0.63 eV off, against 1.03 eV for predicting no change, but among the metal oxides alone it was hardly better than predicting no change. Barriers for electrons failed the same check (1.6 eV off, no better than no change), and oxynitrides, the interface's own dipole and the other properties are unchecked.", "properties": {"barrier for holes": {"bar": "missed, with an error in a change of 0.63 eV, where 0.5 was allowed and predicting no change gives 1.03", "least_change_taken_as_resolved": "0.65 eV"}}, "failed": {"barrier for electrons": "an error in a change of 1.63 eV, against a bar of 0.50 and 1.60 for predicting no change"}}, "known_limit": "Against 12 measured cases on GaN and SiC, ten of this method's conduction edges were within about 0.8 eV, as often high as low. MgO's was about 3 eV too low, and that of an oxide of Al and Ti 1.5 eV too high. So a change in the barrier for electrons between insulators was no better than predicting none.", "caveats": ["By our own rule, a cell is partly crystallised if its cations' strongest Bragg peak is over half a perfect crystal's. Glassy ones have 0.15 to 0.4 of it, and some lie between.", "The hybrid's gaps of these glasses can miss those of real films by about 2 eV either way. Silica's is 9.9 eV against a measured 8.9 (Afanas'ev and Stesmans, 2000), and MgO's barriers on GaN are 2.3 eV for holes and 0.1 for electrons, against a measured 1.2 and 2.8 (Supardan and colleagues, 2019)."], "against_photoemission": "This very pair wasn't compared. In the check's HfO₂ on GaN, the barrier for holes is 0.31 eV above the median of 2 series of measurements (whose values span 1.3 eV). Nitrogen moves the valence edge, and this design may miss by another amount.", "quench_ps": 13.8, "partly_crystallised": false, "strongest_bragg_peak_of_the_cations": 0.339, "barriers_ev": {"electrons": 1.365, "holes": 0.696}, "r2scan_gap_at_one_k_point_ev": 2.262, "largest_force_left_ev_angstrom": 0.079, "structure_from_learned_potential": {"lattice_angstrom": [[9.567, 5.524, 0.0], [-9.567, 5.524, 0.0], [0.0, 0.0, 45.998]], "sites_fractional": [["Ga", 0.9908, 0.4935, 0.6085], ["Ga", 0.156, 0.8282, 0.6107], ["Ga", 0.993, 0.9928, 0.6141], ["Ga", 0.1541, 0.3225, 0.6125], ["Ga", 0.3245, 0.6572, 0.6088], ["Ga", 0.3281, 0.1584, 0.61], ["Ga", 0.4902, 0.4903, 0.6078], ["Ga", 0.6603, 0.8297, 0.6068], ["Ga", 0.4872, 0.9899, 0.6089], ["Ga", 0.6599, 0.3282, 0.6069], ["Ga", 0.825, 0.6615, 0.6079], ["Ga", 0.823, 0.1617, 0.6118], ["N", 0.1587, 0.6628, 0.5968], ["N", 0.3228, 0.991, 0.5955], ["N", 0.16, 0.1582, 0.5978], ["N", 0.3217, 0.4883, 0.5961], ["N", 0.4901, 0.825, 0.595], ["N", 0.4917, 0.3253, 0.5947], ["N", 0.6566, 0.6602, 0.5946], ["N", 0.8309, 0.999, 0.5971], ["N", 0.657, 0.1576, 0.5958], ["N", 0.8263, 0.4961, 0.5945], ["N", 0.993, 0.8309, 0.5961], ["N", 0.9907, 0.3259, 0.5962], ["Ga", 0.1655, 0.6668, 0.5537], ["Ga", 0.3319, 0.999, 0.5534], ["Ga", 0.1655, 0.1653, 0.5547], ["Ga", 0.3312, 0.4979, 0.5536], ["Ga", 0.4984, 0.8324, 0.5529], ["Ga", 0.4985, 0.332, 0.5528], ["Ga", 0.6657, 0.6658, 0.5527], ["Ga", 0.8349, 0.0011, 0.5542], ["Ga", 0.6662, 0.1651, 0.5534], ["Ga", 0.8329, 0.4999, 0.5526], ["Ga", 1.0, 0.8346, 0.5538], ["Ga", 0.9992, 0.3317, 0.5539], ["N", 0.0, 0.5, 0.5396], ["N", 0.1667, 0.8333, 0.5396], ["N", 0.0, 0.0, 0.5396], ["N", 0.1667, 0.3333, 0.5396], ["N", 0.3333, 0.6667, 0.5396], ["N", 0.3333, 0.1667, 0.5396], ["N", 0.5, 0.5, 0.5396], ["N", 0.6667, 0.8333, 0.5396], ["N", 0.5, 0.0, 0.5396], ["N", 0.6667, 0.3333, 0.5396], ["N", 0.8333, 0.6667, 0.5396], ["N", 0.8333, 0.1667, 0.5396], ["Ga", 0.0, 0.5, 0.497], ["Ga", 0.1667, 0.8333, 0.497], ["Ga", 0.0, 0.0, 0.497], ["Ga", 0.1667, 0.3333, 0.497], ["Ga", 0.3333, 0.6667, 0.497], ["Ga", 0.3333, 0.1667, 0.497], ["Ga", 0.5, 0.5, 0.497], ["Ga", 0.6667, 0.8333, 0.497], ["Ga", 0.5, 0.0, 0.497], ["Ga", 0.6667, 0.3333, 0.497], ["Ga", 0.8333, 0.6667, 0.497], ["Ga", 0.8333, 0.1667, 0.497], ["N", 0.1667, 0.6667, 0.4831], ["N", 0.3333, 1.0, 0.4831], ["N", 0.1667, 0.1667, 0.4831], ["N", 0.3333, 0.5, 0.4831], ["N", 0.5, 0.8333, 0.4831], ["N", 0.5, 0.3333, 0.4831], ["N", 0.6667, 0.6667, 0.4831], ["N", 0.8333, 1.0, 0.4831], ["N", 0.6667, 0.1667, 0.4831], ["N", 0.8333, 0.5, 0.4831], ["N", 0.0, 0.8333, 0.4831], ["N", 1.0, 0.3333, 0.4831], ["Ga", 0.1667, 0.6667, 0.4406], ["Ga", 0.3333, 1.0, 0.4406], ["Ga", 0.1667, 0.1667, 0.4406], ["Ga", 0.3333, 0.5, 0.4406], ["Ga", 0.5, 0.8333, 0.4406], ["Ga", 0.5, 0.3333, 0.4406], ["Ga", 0.6667, 0.6667, 0.4406], ["Ga", 0.8333, 1.0, 0.4406], ["Ga", 0.6667, 0.1667, 0.4406], ["Ga", 0.8333, 0.5, 0.4406], ["Ga", 0.0, 0.8333, 0.4406], ["Ga", 1.0, 0.3333, 0.4406], ["N", 0.0, 0.5, 0.4267], ["N", 0.1667, 0.8333, 0.4267], ["N", 0.0, 0.0, 0.4267], ["N", 0.1667, 0.3333, 0.4267], ["N", 0.3333, 0.6667, 0.4267], ["N", 0.3333, 0.1667, 0.4267], ["N", 0.5, 0.5, 0.4267], ["N", 0.6667, 0.8333, 0.4267], ["N", 0.5, 0.0, 0.4267], ["N", 0.6667, 0.3333, 0.4267], ["N", 0.8333, 0.6667, 0.4267], ["N", 0.8333, 0.1667, 0.4267], ["Ga", 0.0, 0.5, 0.3841], ["Ga", 0.1667, 0.8333, 0.3841], ["Ga", 0.0, 0.0, 0.3841], ["Ga", 0.1667, 0.3333, 0.3841], ["Ga", 0.3333, 0.6667, 0.3841], ["Ga", 0.3333, 0.1667, 0.3841], ["Ga", 0.5, 0.5, 0.3841], ["Ga", 0.6667, 0.8333, 0.3841], ["Ga", 0.5, 0.0, 0.3841], ["Ga", 0.6667, 0.3333, 0.3841], ["Ga", 0.8333, 0.6667, 0.3841], ["Ga", 0.8333, 0.1667, 0.3841], ["N", 0.1667, 0.6667, 0.3702], ["N", 0.3333, 1.0, 0.3702], ["N", 0.1667, 0.1667, 0.3702], ["N", 0.3333, 0.5, 0.3702], ["N", 0.5, 0.8333, 0.3702], ["N", 0.5, 0.3333, 0.3702], ["N", 0.6667, 0.6667, 0.3702], ["N", 0.8333, 1.0, 0.3702], ["N", 0.6667, 0.1667, 0.3702], ["N", 0.8333, 0.5, 0.3702], ["N", 0.0, 0.8333, 0.3702], ["N", 1.0, 0.3333, 0.3702], ["H", 0.3333, 1.0, 0.348], ["H", 0.1667, 0.1667, 0.348], ["H", 0.3333, 0.5, 0.348], ["H", 0.5, 0.8333, 0.348], ["H", 0.6667, 0.6667, 0.348], ["H", 0.6667, 0.1667, 0.348], ["H", 0.8333, 0.5, 0.348], ["H", 0.0, 0.8333, 0.348], ["H", 1.0, 0.3333, 0.348], ["Ga", 0.0023, 0.5034, 0.0], ["Ga", 0.1681, 0.8346, 0.0036], ["Ga", 0.0005, 0.9998, 0.9979], ["Ga", 0.1697, 0.3408, 0.0007], ["Ga", 0.3377, 0.6733, 0.9981], ["Ga", 0.3398, 0.172, 0.0003], ["Ga", 0.5054, 0.5088, 0.9987], ["Ga", 0.6709, 0.8408, 0.0007], ["Ga", 0.5025, 0.005, 0.9999], ["Ga", 0.6721, 0.3428, 0.9972], ["Ga", 0.8364, 0.6738, 0.0041], ["Ga", 0.836, 0.1686, 0.0009], ["N", 0.1698, 0.6666, 0.0144], ["N", 0.3351, 0.0044, 0.0146], ["N", 0.1684, 0.1712, 0.0128], ["N", 0.3382, 0.5064, 0.013], ["N", 0.5017, 0.8381, 0.0141], ["N", 0.5077, 0.3424, 0.0125], ["N", 0.6678, 0.6722, 0.0149], ["N", 0.8385, 0.0039, 0.014], ["N", 0.6684, 0.1746, 0.0127], ["N", 0.8361, 0.5035, 0.0137], ["N", 0.0038, 0.8393, 0.0156], ["N", 0.0027, 0.3372, 0.0143], ["Ga", 0.1674, 0.6657, 0.0566], ["Ga", 0.3342, 0.0011, 0.0568], ["Ga", 0.1663, 0.1667, 0.0557], ["Ga", 0.3344, 0.5012, 0.0559], ["Ga", 0.4999, 0.8337, 0.0562], ["Ga", 0.5019, 0.3351, 0.0557], ["Ga", 0.6657, 0.6671, 0.0569], ["Ga", 0.8343, 0.0002, 0.0563], ["Ga", 0.6667, 0.1681, 0.0558], ["Ga", 0.8335, 0.4993, 0.0564], ["Ga", 0.0007, 0.835, 0.0574], ["Ga", 0.0005, 0.3337, 0.0565], ["N", 0.0, 0.5, 0.0704], ["N", 0.1667, 0.8333, 0.0704], ["N", 0.0, 0.0, 0.0704], ["N", 0.1667, 0.3333, 0.0704], ["N", 0.3333, 0.6667, 0.0704], ["N", 0.3333, 0.1667, 0.0704], ["N", 0.5, 0.5, 0.0704], ["N", 0.6667, 0.8333, 0.0704], ["N", 0.5, 0.0, 0.0704], ["N", 0.6667, 0.3333, 0.0704], ["N", 0.8333, 0.6667, 0.0704], ["N", 0.8333, 0.1667, 0.0704], ["Ga", 0.0, 0.5, 0.1129], ["Ga", 0.1667, 0.8333, 0.1129], ["Ga", 0.0, 0.0, 0.1129], ["Ga", 0.1667, 0.3333, 0.1129], ["Ga", 0.3333, 0.6667, 0.1129], ["Ga", 0.3333, 0.1667, 0.1129], ["Ga", 0.5, 0.5, 0.1129], ["Ga", 0.6667, 0.8333, 0.1129], ["Ga", 0.5, 0.0, 0.1129], ["Ga", 0.6667, 0.3333, 0.1129], ["Ga", 0.8333, 0.6667, 0.1129], ["Ga", 0.8333, 0.1667, 0.1129], ["N", 0.1667, 0.6667, 0.1268], ["N", 0.3333, 1.0, 0.1268], ["N", 0.1667, 0.1667, 0.1268], ["N", 0.3333, 0.5, 0.1268], ["N", 0.5, 0.8333, 0.1268], ["N", 0.5, 0.3333, 0.1268], ["N", 0.6667, 0.6667, 0.1268], ["N", 0.8333, 1.0, 0.1268], ["N", 0.6667, 0.1667, 0.1268], ["N", 0.8333, 0.5, 0.1268], ["N", 0.0, 0.8333, 0.1268], ["N", 1.0, 0.3333, 0.1268], ["Ga", 0.1667, 0.6667, 0.1694], ["Ga", 0.3333, 1.0, 0.1694], ["Ga", 0.1667, 0.1667, 0.1694], ["Ga", 0.3333, 0.5, 0.1694], ["Ga", 0.5, 0.8333, 0.1694], ["Ga", 0.5, 0.3333, 0.1694], ["Ga", 0.6667, 0.6667, 0.1694], ["Ga", 0.8333, 1.0, 0.1694], ["Ga", 0.6667, 0.1667, 0.1694], ["Ga", 0.8333, 0.5, 0.1694], ["Ga", 0.0, 0.8333, 0.1694], ["Ga", 1.0, 0.3333, 0.1694], ["N", 0.0, 0.5, 0.1833], ["N", 0.1667, 0.8333, 0.1833], ["N", 0.0, 0.0, 0.1833], ["N", 0.1667, 0.3333, 0.1833], ["N", 0.3333, 0.6667, 0.1833], ["N", 0.3333, 0.1667, 0.1833], ["N", 0.5, 0.5, 0.1833], ["N", 0.6667, 0.8333, 0.1833], ["N", 0.5, 0.0, 0.1833], ["N", 0.6667, 0.3333, 0.1833], ["N", 0.8333, 0.6667, 0.1833], ["N", 0.8333, 0.1667, 0.1833], ["Ga", 0.0, 0.5, 0.2258], ["Ga", 0.1667, 0.8333, 0.2258], ["Ga", 0.0, 0.0, 0.2258], ["Ga", 0.1667, 0.3333, 0.2258], ["Ga", 0.3333, 0.6667, 0.2258], ["Ga", 0.3333, 0.1667, 0.2258], ["Ga", 0.5, 0.5, 0.2258], ["Ga", 0.6667, 0.8333, 0.2258], ["Ga", 0.5, 0.0, 0.2258], ["Ga", 0.6667, 0.3333, 0.2258], ["Ga", 0.8333, 0.6667, 0.2258], ["Ga", 0.8333, 0.1667, 0.2258], ["N", 0.1667, 0.6667, 0.2398], ["N", 0.3333, 1.0, 0.2398], ["N", 0.1667, 0.1667, 0.2398], ["N", 0.3333, 0.5, 0.2398], ["N", 0.5, 0.8333, 0.2398], ["N", 0.5, 0.3333, 0.2398], ["N", 0.6667, 0.6667, 0.2398], ["N", 0.8333, 1.0, 0.2398], ["N", 0.6667, 0.1667, 0.2398], ["N", 0.8333, 0.5, 0.2398], ["N", 0.0, 0.8333, 0.2398], ["N", 1.0, 0.3333, 0.2398], ["H", 0.3333, 1.0, 0.2619], ["H", 0.1667, 0.1667, 0.2619], ["H", 0.3333, 0.5, 0.2619], ["H", 0.5, 0.8333, 0.2619], ["H", 0.6667, 0.6667, 0.2619], ["H", 0.6667, 0.1667, 0.2619], ["H", 0.8333, 0.5, 0.2619], ["H", 0.0, 0.8333, 0.2619], ["H", 1.0, 0.3333, 0.2619], ["O", 0.6443, 0.8252, 0.6468], ["N", 0.3219, 0.7203, 0.808], ["O", 0.4731, 0.4643, 0.8059], ["O", 0.36, 0.1508, 0.6496], ["O", 0.6731, 0.3236, 0.8102], ["N", 0.6298, 0.6612, 0.9048], ["Ta", 0.9627, 0.7678, 0.677], ["Hf", 0.8252, 0.2999, 0.9355], ["O", 0.4579, 0.9555, 0.6486], ["O", 0.1227, 0.6547, 0.8522], ["O", 0.3562, 0.9499, 0.7525], ["N", 0.0217, 0.9935, 0.9568], ["Hf", 0.1815, 0.1779, 0.944], ["O", 0.9306, 0.7247, 0.7473], ["N", 0.3364, 0.6768, 0.9561], ["N", 0.1348, 0.0137, 0.7628], ["O", 0.676, 0.0091, 0.8579], ["Hf", 0.7149, 0.5645, 0.9353], ["O", 0.5653, 0.3523, 0.7491], ["Ta", 0.6463, 0.6738, 0.8643], ["O", 0.2973, 0.6128, 0.648], ["O", 0.637, 0.5096, 0.8527], ["O", 0.1346, 0.8958, 0.7061], ["Hf", 0.3726, 0.7784, 0.7638], ["O", 0.3541, 0.9115, 0.8708], ["Hf", 0.0368, 0.4553, 0.7365], ["O", 0.185, 0.6801, 0.9104], ["O", 0.4755, 0.665, 0.8491], ["O", 0.2949, 0.7901, 0.6951], ["O", 0.4719, 0.9954, 0.9607], ["Hf", 0.1925, 0.3219, 0.8712], ["O", 0.1761, 0.3499, 0.9585], ["O", 0.3775, 0.5822, 0.7714], ["O", 0.8313, 0.1736, 0.9616], ["O", 0.6663, 0.1608, 0.9089], ["O", 0.4783, 0.8459, 0.9061], ["O", 0.1611, 0.6726, 0.754], ["O", 0.1393, 0.8403, 0.6519], ["O", 0.648, 0.6299, 0.7492], ["O", 0.2711, 0.5096, 0.8939], ["Ta", 0.5594, 0.0333, 0.8809], ["Hf", 0.5211, 0.3175, 0.8317], ["O", 0.332, 0.2718, 0.8562], ["O", 0.1998, 0.1834, 0.9013], ["Ta", 0.1724, 0.0301, 0.805], ["O", 0.5403, 0.5512, 0.9583], ["Hf", 0.6483, 0.6625, 0.6691], ["O", 0.8094, 0.7675, 0.7005], ["O", 0.6599, 0.3262, 0.6473], ["O", 0.2143, 0.4368, 0.8323], ["O", 0.9428, 0.3281, 0.7005], ["Hf", 0.3246, 0.9838, 0.6785], ["Hf", 0.5158, 0.3231, 0.675], ["N", 0.0033, 0.3006, 0.7627], ["Ta", 0.8225, 0.3342, 0.6721], ["Hf", 0.8723, 0.0517, 0.8359], ["O", 0.7759, 0.9884, 0.7014], ["Hf", 0.5198, 0.1471, 0.7364], ["O", 0.2215, 0.5124, 0.7132], ["O", 0.9833, 0.4937, 0.8021], ["O", 0.3923, 0.1665, 0.703], ["O", 0.0675, 0.1599, 0.715], ["O", 0.149, 0.9739, 0.8465], ["Hf", 0.9726, 0.1399, 0.6775], ["O", 0.8457, 0.6941, 0.9641], ["Hf", 0.2918, 0.7013, 0.8754], ["O", 0.2653, 0.2986, 0.7582], ["Ta", 0.0617, 0.1648, 0.7553], ["O", 0.6666, 0.8487, 0.961], ["O", 0.9211, 0.6007, 0.6964], ["O", 0.1531, 0.8036, 0.9632], ["N", 0.791, 0.1542, 0.6548], ["O", 0.885, 0.672, 0.9115], ["O", 0.5935, 0.5029, 0.6986], ["O", 0.5244, 0.7333, 0.6939], ["Hf", 0.3254, 0.8536, 0.938], ["O", 0.9919, 0.3567, 0.9109], ["O", 0.9532, 0.4678, 0.6477], ["O", 0.1079, 0.2777, 0.6507], ["O", 0.3607, 0.1622, 0.8061], ["O", 0.9955, 0.4805, 0.9595], ["Ta", 0.1197, 0.8492, 0.7474], ["O", 0.7883, 0.8388, 0.8473], ["Hf", 0.8119, 0.2946, 0.7864], ["Ta", 0.1226, 0.6649, 0.8121], ["O", 0.816, 0.1508, 0.8106], ["O", 0.5237, 0.0343, 0.7008], ["O", 0.5607, 0.8445, 0.7499], ["O", 0.0474, 0.0992, 0.8086], ["O", 0.9995, 0.1854, 0.8635], ["Hf", 0.0223, 0.8286, 0.937], ["O", 0.2143, 0.9511, 0.9146], ["O", 0.6832, 0.3286, 0.7009], ["O", 0.7052, 0.3869, 0.9541], ["O", 0.6718, 0.1616, 0.7585], ["N", 0.823, 0.679, 0.6482], ["Hf", 0.6248, 0.9669, 0.6747], ["O", 0.8579, 0.4466, 0.7494], ["O", 0.4995, 0.1673, 0.8647], ["O", 0.5035, 0.48, 0.6482], ["O", 0.879, 0.9879, 0.7582], ["Hf", 0.2824, 0.0711, 0.8766], ["Ta", 0.3284, 0.6501, 0.687], ["Hf", 0.1534, 0.5008, 0.9338], ["O", 0.9789, 0.9821, 0.6555], ["Hf", 0.7293, 0.845, 0.7358], ["O", 0.1176, 0.8237, 0.7975], ["Ta", 0.3691, 0.568, 0.8137], ["Hf", 0.7588, 0.537, 0.7295], ["O", 0.3466, 0.195, 0.9608], ["Hf", 0.5284, 0.7149, 0.937], ["Hf", 0.4599, 0.4463, 0.7619]]}, "structure_after_r2scan": {"lattice_angstrom": [[9.567, 5.524, 0.0], [-9.567, 5.524, 0.0], [0.0, 0.0, 45.998]], "sites_fractional": [["Ga", 0.9957, 0.4954, 0.6085], ["Ga", 0.161, 0.8304, 0.6108], ["Ga", 0.998, 0.9958, 0.6136], ["Ga", 0.1596, 0.3254, 0.6123], ["Ga", 0.3289, 0.6589, 0.6088], ["Ga", 0.3333, 0.1608, 0.6107], ["Ga", 0.4953, 0.4928, 0.6086], ["Ga", 0.6644, 0.8313, 0.6072], ["Ga", 0.4922, 0.9917, 0.6092], ["Ga", 0.6646, 0.3301, 0.6074], ["Ga", 0.8309, 0.664, 0.6083], ["Ga", 0.828, 0.164, 0.6118], ["N", 0.1633, 0.6646, 0.5967], ["N", 0.3277, 0.9932, 0.5959], ["N", 0.1655, 0.1608, 0.5978], ["N", 0.327, 0.4904, 0.5962], ["N", 0.4946, 0.8268, 0.5952], ["N", 0.4966, 0.3278, 0.5953], ["N", 0.6617, 0.6621, 0.5951], ["N", 0.8344, 0.0007, 0.597], ["N", 0.6613, 0.1597, 0.596], ["N", 0.8305, 0.4977, 0.5947], ["N", 0.9981, 0.8333, 0.5961], ["N", 0.9952, 0.3277, 0.5962], ["Ga", 0.1662, 0.6672, 0.5538], ["Ga", 0.3323, 0.9993, 0.5537], ["Ga", 0.1663, 0.1656, 0.5549], ["Ga", 0.3319, 0.4978, 0.5537], ["Ga", 0.4991, 0.8326, 0.5531], ["Ga", 0.499, 0.3322, 0.5532], ["Ga", 0.666, 0.6659, 0.553], ["Ga", 0.8351, 0.0014, 0.5542], ["Ga", 0.6666, 0.1654, 0.5536], ["Ga", 0.8332, 0.5001, 0.5528], ["Ga", 0.0005, 0.8347, 0.5539], ["Ga", 0.9995, 0.332, 0.5539], ["N", 0.0, 0.5, 0.5396], ["N", 0.1667, 0.8333, 0.5396], ["N", 0.0, 0.0, 0.5396], ["N", 0.1667, 0.3333, 0.5396], ["N", 0.3333, 0.6667, 0.5396], ["N", 0.3333, 0.1667, 0.5396], ["N", 0.5, 0.5, 0.5396], ["N", 0.6667, 0.8333, 0.5396], ["N", 0.5, 0.0, 0.5396], ["N", 0.6667, 0.3333, 0.5396], ["N", 0.8333, 0.6667, 0.5396], ["N", 0.8333, 0.1667, 0.5396], ["Ga", 0.0, 0.5, 0.497], ["Ga", 0.1667, 0.8333, 0.497], ["Ga", 0.0, 0.0, 0.497], ["Ga", 0.1667, 0.3333, 0.497], ["Ga", 0.3333, 0.6667, 0.497], ["Ga", 0.3333, 0.1667, 0.497], ["Ga", 0.5, 0.5, 0.497], ["Ga", 0.6667, 0.8333, 0.497], ["Ga", 0.5, 0.0, 0.497], ["Ga", 0.6667, 0.3333, 0.497], ["Ga", 0.8333, 0.6667, 0.497], ["Ga", 0.8333, 0.1667, 0.497], ["N", 0.1667, 0.6667, 0.4831], ["N", 0.3333, 1.0, 0.4831], ["N", 0.1667, 0.1667, 0.4831], ["N", 0.3333, 0.5, 0.4831], ["N", 0.5, 0.8333, 0.4831], ["N", 0.5, 0.3333, 0.4831], ["N", 0.6667, 0.6667, 0.4831], ["N", 0.8333, 1.0, 0.4831], ["N", 0.6667, 0.1667, 0.4831], ["N", 0.8333, 0.5, 0.4831], ["N", 0.0, 0.8333, 0.4831], ["N", 1.0, 0.3333, 0.4831], ["Ga", 0.1667, 0.6667, 0.4406], ["Ga", 0.3333, 1.0, 0.4406], ["Ga", 0.1667, 0.1667, 0.4406], ["Ga", 0.3333, 0.5, 0.4406], ["Ga", 0.5, 0.8333, 0.4406], ["Ga", 0.5, 0.3333, 0.4406], ["Ga", 0.6667, 0.6667, 0.4406], ["Ga", 0.8333, 1.0, 0.4406], ["Ga", 0.6667, 0.1667, 0.4406], ["Ga", 0.8333, 0.5, 0.4406], ["Ga", 0.0, 0.8333, 0.4406], ["Ga", 1.0, 0.3333, 0.4406], ["N", 0.0, 0.5, 0.4267], ["N", 0.1667, 0.8333, 0.4267], ["N", 0.0, 0.0, 0.4267], ["N", 0.1667, 0.3333, 0.4267], ["N", 0.3333, 0.6667, 0.4267], ["N", 0.3333, 0.1667, 0.4267], ["N", 0.5, 0.5, 0.4267], ["N", 0.6667, 0.8333, 0.4267], ["N", 0.5, 0.0, 0.4267], ["N", 0.6667, 0.3333, 0.4267], ["N", 0.8333, 0.6667, 0.4267], ["N", 0.8333, 0.1667, 0.4267], ["Ga", 0.0, 0.5, 0.3841], ["Ga", 0.1667, 0.8333, 0.3841], ["Ga", 0.0, 0.0, 0.3841], ["Ga", 0.1667, 0.3333, 0.3841], ["Ga", 0.3333, 0.6667, 0.3841], ["Ga", 0.3333, 0.1667, 0.3841], ["Ga", 0.5, 0.5, 0.3841], ["Ga", 0.6667, 0.8333, 0.3841], ["Ga", 0.5, 0.0, 0.3841], ["Ga", 0.6667, 0.3333, 0.3841], ["Ga", 0.8333, 0.6667, 0.3841], ["Ga", 0.8333, 0.1667, 0.3841], ["N", 0.1667, 0.6667, 0.3702], ["N", 0.3333, 1.0, 0.3702], ["N", 0.1667, 0.1667, 0.3702], ["N", 0.3333, 0.5, 0.3702], ["N", 0.5, 0.8333, 0.3702], ["N", 0.5, 0.3333, 0.3702], ["N", 0.6667, 0.6667, 0.3702], ["N", 0.8333, 1.0, 0.3702], ["N", 0.6667, 0.1667, 0.3702], ["N", 0.8333, 0.5, 0.3702], ["N", 0.0, 0.8333, 0.3702], ["N", 1.0, 0.3333, 0.3702], ["H", 0.3333, 1.0, 0.348], ["H", 0.1667, 0.1667, 0.348], ["H", 0.3333, 0.5, 0.348], ["H", 0.5, 0.8333, 0.348], ["H", 0.6667, 0.6667, 0.348], ["H", 0.6667, 0.1667, 0.348], ["H", 0.8333, 0.5, 0.348], ["H", 0.0, 0.8333, 0.348], ["H", 1.0, 0.3333, 0.348], ["Ga", 0.0042, 0.5037, 0.0001], ["Ga", 0.1693, 0.8346, 0.0031], ["Ga", 0.002, 0.0, 0.9976], ["Ga", 0.1708, 0.3407, 0.0005], ["Ga", 0.3391, 0.6731, 0.998], ["Ga", 0.3409, 0.1722, 0.0006], ["Ga", 0.5071, 0.5087, 0.9988], ["Ga", 0.6716, 0.8407, 0.001], ["Ga", 0.503, 0.0044, 0.0], ["Ga", 0.6733, 0.3427, 0.9974], ["Ga", 0.8377, 0.6742, 0.0038], ["Ga", 0.8372, 0.1686, 0.0012], ["N", 0.1712, 0.6673, 0.0144], ["N", 0.3358, 0.0041, 0.0146], ["N", 0.1696, 0.1715, 0.0129], ["N", 0.3395, 0.5059, 0.013], ["N", 0.5029, 0.8383, 0.0143], ["N", 0.509, 0.3425, 0.0128], ["N", 0.6695, 0.6725, 0.015], ["N", 0.8399, 0.0039, 0.0142], ["N", 0.6694, 0.1744, 0.0128], ["N", 0.8377, 0.5041, 0.0137], ["N", 0.0054, 0.8394, 0.0153], ["N", 0.0042, 0.3375, 0.0144], ["Ga", 0.1676, 0.666, 0.0565], ["Ga", 0.334, 0.0009, 0.0567], ["Ga", 0.1663, 0.1668, 0.0557], ["Ga", 0.3345, 0.5013, 0.0558], ["Ga", 0.4998, 0.8336, 0.0562], ["Ga", 0.5021, 0.3353, 0.0558], ["Ga", 0.6661, 0.6672, 0.0569], ["Ga", 0.8347, 0.0002, 0.0564], ["Ga", 0.6665, 0.168, 0.0558], ["Ga", 0.8336, 0.4995, 0.0563], ["Ga", 0.001, 0.8352, 0.0572], ["Ga", 0.0009, 0.3339, 0.0566], ["N", 0.0, 0.5, 0.0704], ["N", 0.1667, 0.8333, 0.0704], ["N", 0.0, 0.0, 0.0704], ["N", 0.1667, 0.3333, 0.0704], ["N", 0.3333, 0.6667, 0.0704], ["N", 0.3333, 0.1667, 0.0704], ["N", 0.5, 0.5, 0.0704], ["N", 0.6667, 0.8333, 0.0704], ["N", 0.5, 0.0, 0.0704], ["N", 0.6667, 0.3333, 0.0704], ["N", 0.8333, 0.6667, 0.0704], ["N", 0.8333, 0.1667, 0.0704], ["Ga", 0.0, 0.5, 0.1129], ["Ga", 0.1667, 0.8333, 0.1129], ["Ga", 0.0, 0.0, 0.1129], ["Ga", 0.1667, 0.3333, 0.1129], ["Ga", 0.3333, 0.6667, 0.1129], ["Ga", 0.3333, 0.1667, 0.1129], ["Ga", 0.5, 0.5, 0.1129], ["Ga", 0.6667, 0.8333, 0.1129], ["Ga", 0.5, 0.0, 0.1129], ["Ga", 0.6667, 0.3333, 0.1129], ["Ga", 0.8333, 0.6667, 0.1129], ["Ga", 0.8333, 0.1667, 0.1129], ["N", 0.1667, 0.6667, 0.1268], ["N", 0.3333, 1.0, 0.1268], ["N", 0.1667, 0.1667, 0.1268], ["N", 0.3333, 0.5, 0.1268], ["N", 0.5, 0.8333, 0.1268], ["N", 0.5, 0.3333, 0.1268], ["N", 0.6667, 0.6667, 0.1268], ["N", 0.8333, 1.0, 0.1268], ["N", 0.6667, 0.1667, 0.1268], ["N", 0.8333, 0.5, 0.1268], ["N", 0.0, 0.8333, 0.1268], ["N", 1.0, 0.3333, 0.1268], ["Ga", 0.1667, 0.6667, 0.1694], ["Ga", 0.3333, 1.0, 0.1694], ["Ga", 0.1667, 0.1667, 0.1694], ["Ga", 0.3333, 0.5, 0.1694], ["Ga", 0.5, 0.8333, 0.1694], ["Ga", 0.5, 0.3333, 0.1694], ["Ga", 0.6667, 0.6667, 0.1694], ["Ga", 0.8333, 1.0, 0.1694], ["Ga", 0.6667, 0.1667, 0.1694], ["Ga", 0.8333, 0.5, 0.1694], ["Ga", 0.0, 0.8333, 0.1694], ["Ga", 1.0, 0.3333, 0.1694], ["N", 0.0, 0.5, 0.1833], ["N", 0.1667, 0.8333, 0.1833], ["N", 0.0, 0.0, 0.1833], ["N", 0.1667, 0.3333, 0.1833], ["N", 0.3333, 0.6667, 0.1833], ["N", 0.3333, 0.1667, 0.1833], ["N", 0.5, 0.5, 0.1833], ["N", 0.6667, 0.8333, 0.1833], ["N", 0.5, 0.0, 0.1833], ["N", 0.6667, 0.3333, 0.1833], ["N", 0.8333, 0.6667, 0.1833], ["N", 0.8333, 0.1667, 0.1833], ["Ga", 0.0, 0.5, 0.2258], ["Ga", 0.1667, 0.8333, 0.2258], ["Ga", 0.0, 0.0, 0.2258], ["Ga", 0.1667, 0.3333, 0.2258], ["Ga", 0.3333, 0.6667, 0.2258], ["Ga", 0.3333, 0.1667, 0.2258], ["Ga", 0.5, 0.5, 0.2258], ["Ga", 0.6667, 0.8333, 0.2258], ["Ga", 0.5, 0.0, 0.2258], ["Ga", 0.6667, 0.3333, 0.2258], ["Ga", 0.8333, 0.6667, 0.2258], ["Ga", 0.8333, 0.1667, 0.2258], ["N", 0.1667, 0.6667, 0.2398], ["N", 0.3333, 1.0, 0.2398], ["N", 0.1667, 0.1667, 0.2398], ["N", 0.3333, 0.5, 0.2398], ["N", 0.5, 0.8333, 0.2398], ["N", 0.5, 0.3333, 0.2398], ["N", 0.6667, 0.6667, 0.2398], ["N", 0.8333, 1.0, 0.2398], ["N", 0.6667, 0.1667, 0.2398], ["N", 0.8333, 0.5, 0.2398], ["N", 0.0, 0.8333, 0.2398], ["N", 1.0, 0.3333, 0.2398], ["H", 0.3333, 1.0, 0.2619], ["H", 0.1667, 0.1667, 0.2619], ["H", 0.3333, 0.5, 0.2619], ["H", 0.5, 0.8333, 0.2619], ["H", 0.6667, 0.6667, 0.2619], ["H", 0.6667, 0.1667, 0.2619], ["H", 0.8333, 0.5, 0.2619], ["H", 0.0, 0.8333, 0.2619], ["H", 1.0, 0.3333, 0.2619], ["O", 0.6551, 0.8279, 0.6473], ["N", 0.3441, 0.724, 0.8084], ["O", 0.4929, 0.4655, 0.8057], ["O", 0.372, 0.1555, 0.65], ["O", 0.6919, 0.3239, 0.8111], ["N", 0.6371, 0.6616, 0.9056], ["Ta", 0.9755, 0.7652, 0.6776], ["Hf", 0.8284, 0.2996, 0.9362], ["O", 0.4718, 0.9605, 0.649], ["O", 0.1408, 0.6589, 0.8509], ["O", 0.3725, 0.9494, 0.7528], ["N", 0.0272, 0.9937, 0.9567], ["Hf", 0.1866, 0.1781, 0.9435], ["O", 0.9527, 0.7255, 0.7471], ["N", 0.3382, 0.6754, 0.9561], ["N", 0.1555, 0.0171, 0.7631], ["O", 0.692, 0.0106, 0.8587], ["Hf", 0.7183, 0.5637, 0.9353], ["O", 0.5846, 0.3553, 0.7498], ["Ta", 0.6649, 0.674, 0.8652], ["O", 0.3108, 0.6197, 0.6479], ["O", 0.6532, 0.5074, 0.8544], ["O", 0.1498, 0.897, 0.7063], ["Hf", 0.3946, 0.7795, 0.7643], ["O", 0.3647, 0.9136, 0.8734], ["Hf", 0.053, 0.4552, 0.7369], ["O", 0.19, 0.6786, 0.91], ["O", 0.4962, 0.6634, 0.8492], ["O", 0.3099, 0.7926, 0.6961], ["O", 0.4708, 0.9917, 0.961], ["Hf", 0.2092, 0.3238, 0.8703], ["O", 0.1784, 0.348, 0.9584], ["O", 0.3981, 0.5858, 0.7711], ["O", 0.8361, 0.1737, 0.962], ["O", 0.6704, 0.1564, 0.9103], ["O", 0.4867, 0.8424, 0.9065], ["O", 0.1787, 0.6737, 0.7568], ["O", 0.1509, 0.8434, 0.652], ["O", 0.6703, 0.6345, 0.7498], ["O", 0.2769, 0.508, 0.8939], ["Ta", 0.5723, 0.0333, 0.8812], ["Hf", 0.5395, 0.319, 0.8319], ["O", 0.3495, 0.2733, 0.8564], ["O", 0.2155, 0.1883, 0.9013], ["Ta", 0.1892, 0.0319, 0.8055], ["O", 0.5435, 0.5498, 0.9586], ["Hf", 0.6614, 0.6661, 0.6698], ["O", 0.8273, 0.7712, 0.7007], ["O", 0.6729, 0.3312, 0.6477], ["O", 0.2333, 0.4388, 0.8319], ["O", 0.9575, 0.3316, 0.7006], ["Hf", 0.3388, 0.9873, 0.6788], ["Hf", 0.5295, 0.3269, 0.6757], ["N", 0.0226, 0.3013, 0.7626], ["Ta", 0.8375, 0.3413, 0.6725], ["Hf", 0.8888, 0.0516, 0.8365], ["O", 0.7911, 0.9926, 0.7014], ["Hf", 0.5367, 0.149, 0.7369], ["O", 0.2387, 0.5167, 0.7138], ["O", 0.0013, 0.493, 0.8022], ["O", 0.4085, 0.1684, 0.7035], ["O", 0.0879, 0.1651, 0.714], ["O", 0.1644, 0.9759, 0.8472], ["Hf", 0.9876, 0.1471, 0.6771], ["O", 0.8495, 0.6955, 0.9639], ["Hf", 0.3014, 0.7004, 0.8758], ["O", 0.2852, 0.3006, 0.7583], ["Ta", 0.084, 0.1678, 0.7542], ["O", 0.6681, 0.8478, 0.9614], ["O", 0.9323, 0.5953, 0.6961], ["O", 0.1563, 0.8029, 0.9628], ["N", 0.8042, 0.1601, 0.6549], ["O", 0.8882, 0.6681, 0.9113], ["O", 0.6108, 0.5071, 0.6992], ["O", 0.5374, 0.7346, 0.6951], ["Hf", 0.3286, 0.8541, 0.9372], ["O", 0.9918, 0.3575, 0.9111], ["O", 0.9659, 0.4745, 0.6478], ["O", 0.1205, 0.2887, 0.6508], ["O", 0.3785, 0.1625, 0.8067], ["O", 0.0004, 0.4806, 0.9599], ["Ta", 0.1417, 0.8528, 0.7476], ["O", 0.8081, 0.8408, 0.849], ["Hf", 0.8291, 0.2941, 0.7869], ["Ta", 0.1418, 0.6663, 0.8106], ["O", 0.8339, 0.1511, 0.8111], ["O", 0.5376, 0.0343, 0.7015], ["O", 0.5858, 0.8507, 0.7521], ["O", 0.064, 0.0996, 0.8094], ["O", 0.0158, 0.1853, 0.8641], ["Hf", 0.0256, 0.8282, 0.9364], ["O", 0.2171, 0.9519, 0.9149], ["O", 0.6965, 0.3297, 0.7015], ["O", 0.7083, 0.3856, 0.9548], ["O", 0.6878, 0.1626, 0.7589], ["N", 0.8357, 0.682, 0.6487], ["Hf", 0.6405, 0.9725, 0.6748], ["O", 0.8752, 0.4468, 0.7501], ["O", 0.5148, 0.1671, 0.8646], ["O", 0.5157, 0.4855, 0.649], ["O", 0.9012, 0.9908, 0.7581], ["Hf", 0.2966, 0.074, 0.8769], ["Ta", 0.3427, 0.6529, 0.687], ["Hf", 0.1558, 0.4992, 0.9333], ["O", 0.9893, 0.9911, 0.6545], ["Hf", 0.7505, 0.8507, 0.7359], ["O", 0.1368, 0.8284, 0.7981], ["Ta", 0.3899, 0.5708, 0.8138], ["Hf", 0.7763, 0.5377, 0.7304], ["O", 0.3497, 0.1954, 0.9613], ["Hf", 0.5324, 0.7147, 0.937], ["Hf", 0.4803, 0.4517, 0.7617]]}, "definitions": "The barrier for holes is the channel's valence edge less the insulator's, and that for electrons is the insulator's conduction edge less the channel's. By our own rule, the glass's valence edge passes over one filled level for every 20 anions, which in oxides usually puts it 0.2 to 0.7 eV under the highest, and with nitrogen can put it further. Its conduction edge passes over up to as many empty levels that are spread over fewer than ten atoms.", "run_times": ["r²SCAN and HSE06 on the channel's crystal (4 atoms): 11 s on 16 vCPUs (Intel Xeon).", "melt, quench and vibrations of the glass with PET-MAD, 6 runs (101 atoms): 1,751 to 3,455 s each on 4 vCPUs (AMD EPYC).", "r²SCAN relaxation of the glass in the DFT code, 6 runs (101 atoms): 184 to 347 s each on 16 vCPUs (Intel Xeon).", "levels of the glass in the DFT code, once with HSE06 and twice with dielectric-dependent PBE0, 6 runs (101 atoms): 477 to 1,176 s each on 16 vCPUs (Intel Xeon).", "melt and quench of the insulator on the channel with PET-MAD, 10 runs (280 atoms): 1,127 to 1,305 s each on 16 vCPUs (AMD EPYC).", "r²SCAN relaxation of the stack in the DFT code, 10 runs (370 atoms): 447 to 1,596 s each on 16 vCPUs (Intel Xeon)."]}